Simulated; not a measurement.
{"formula": "BaSe", "space_group": "Fm-3m", "property": "point defect", "of": {"defect": "interstitial Se"}, "method": {"name": "HSE06 supercell at one k-point, with the atoms held where r²SCAN+rVV10 left them after a search in PBEsol, and corrected for its size", "program": "VASP 6.6.1, with our DFT code for the band gap and the permittivities, and pydefect 0.10.1 for the correction", "known_error": "This sort of defect wasn't checked systematically, but donors' levels deeper than 0.1 eV were 0.3 eV from measured ones on average, and anion vacancies' 0.5 eV."}, "notes": ["Charges from +2 to −2 were calculated, in a supercell of 54 atoms whose images lie 14.0 Å apart. There, at one mean-value k-point, away from Γ, VASP relaxed 13 defect structures with PBEsol, and then, with r²SCAN+rVV10, the best at each charge that the defect held. A relaxation stops, often at its first step in the second functional, once it is predicted to gain under 4 meV more in the first or 8 meV in the second, and that gain is counted. One that runs out of steps may have up to 50 meV left. The size correction (after Kumagai and Oba) uses a static permittivity of 11.9.", "VASP then ran HSE06 on six of the defect's structures and on the perfect cell, with the atoms held. Those are the states that were stable in r²SCAN or might become so, and the hybrid hasn't tested any other charge. The valence-band top is the perfect cell's highest level, moved by r²SCAN's step from its k-point to the true top, and the gap of 2.8 eV is HSE06's by our DFT code.", "Only the nearest neighbours are listed, so longer bonds may be left out.", "The remaining notes are on the crystal's structure and ground state.", "The gap in r²SCAN+rVV10 is typically 20 to 30% too narrow, by our tests."], "caution": "Some of these results are doubtful; see the notes after them.", "structure": {"cell": {"a": 6.609}, "sites": [["Ba", "4a", 0, 0, 0], ["Se", "4b", 0.5, 0.5, 0.5]], "relaxed_in": "r²SCAN+rVV10", "starting_structure": "a measured one from the Crystallography Open Database"}, "values": {"host_band_gap_eV": 2.81, "stable_charges": [2, 0, -2], "further_charges_may_be_stable": true, "transition_levels": [{"charges": "+2/0", "above_valence_band_eV": 0.41, "below_conduction_band_eV": 2.39}, {"charges": "0/-2", "above_valence_band_eV": 2.61, "below_conduction_band_eV": 0.2}]}, "ground_state": {"method": "r²SCAN+rVV10", "program": "our DFT code", "energy_above_hull_meV_per_atom": 0, "magnetic_order": "none"}, "notes_on_the_results": {"notes": ["As the Fermi level rises through the gap, the defect's charge goes from +2 to 0, then −2. (+2/0) lies 0.41 eV above the valence-band top and 2.39 eV below the conduction-band bottom. It takes more than one electron at once, but there the charge +1 lies 0.05 eV higher, so near that a negative U isn't shown. (0/−2) lies 2.61 eV above the valence-band top and 0.20 eV below the conduction-band bottom. It takes more than one electron at once (negative U), and there the charge −1 lies 0.23 eV higher.", "Counting from the valence-band top, the study from r²SCAN+rVV10's energies, in the same gap, has (+2/+1) at 0.39 eV; (+1/0) at 0.42 eV; (0/−2) at 2.56 eV.", "At a charge of −2, it has 4 Ba at 2.92 Å and 4 Se at 3.28 to 3.30 Å. At a charge of 0, it has 2 Se at 2.58 to 2.68 Å and 2 Ba at 2.92 Å. At a charge of +2, it has 3 Se at 2.58 Å and 1 Ba at 2.95 Å, and one Ba atom has moved 0.8 Å away from it.", "That near the conduction-band bottom, and at so high a charge, (0/−2) may not lie in the gap at all, given the error of the correction for the cell's size.", "HSE06 often makes so wide a gap too narrow, by a few tenths of an eV or, in the widest, by over 2 eV, so levels may lie further from one edge or both than is given, and one just inside the true gap may be missed."]}, "run_times": {"this_property": ["Our DFT code, r²SCAN single point, 2 runs (2 atoms): 5 s (5×5×5 k-mesh) and 5 s (8×8×8 k-mesh) on 4 vCPUs (AMD EPYC).", "Our DFT code, r²SCAN single point with band energies, 4 runs (2 atoms): from 4 s (5×5×5 k-mesh, bands at 11 k-points) to 6 s (5×5×5 k-mesh, bands at 47 k-points) on 4 vCPUs (AMD EPYC), summing to 20 s.", "Our DFT code, HSE06 single point with band energies (2 atoms, 5×5×5 k-mesh, bands at 2 k-points): 10 s on 16 vCPUs (AMD EPYC).", "Our DFT code, r²SCAN DFPT Γ-point phonons, permittivity and Born charges with their ground state (2 atoms, 6×6×6 k-mesh, further k-points of its own for the field's response): 13 s on 4 vCPUs (AMD EPYC).", "pydefect, finite-size charge corrections, 25 runs: 2 to 4 s each on 4 vCPUs (AMD EPYC), summing to 68 s.", "Its runs, timed or not, include those on the perfect crystal, and the semilocal search for the defect's structures."]}}